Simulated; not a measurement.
{"formula": "Sr2YAsO6", "space_group": "Fm-3m", "property": "electronic permittivity and Born charges", "method": {"name": "HSE06 perturbation theory, with the ions held, on the structure from r²SCAN", "program": "dft", "known_error": "In our tests of HSE06 on 19 crystals without moments, the electronic permittivity was typically 2% from the measured one, and at worst 35% too low."}, "notes": ["The indices and the reflectance, at normal incidence, hold well below the gap and above the vibrations, and the polarisability is by Clausius and Mossotti's relation.", "Tensors have x along a and y in the plane of a and b, and a Born tensor is that of the atom at its site's listed position, with a row for each direction of the field.", "The remaining notes are on the crystal's structure and ground state.", "The gap in r²SCAN is typically 20 to 30% too narrow, by our tests."], "caution": "Some of these results are doubtful; see the notes after them.", "structure": {"cell": {"a": 8.038}, "sites": [["Sr", "8c", 0.25, 0.25, 0.25], ["Y", "4a", 0, 0, 0], ["As", "4b", 0.5, 0.5, 0.5], ["O", "24e", 0.2719, 0, 0]], "relaxed_in": "r²SCAN", "starting_structure": "a guess, made by putting other elements into a known structure and scaling its cell"}, "values": {"electronic_permittivity": 3.66, "refractive_index": 1.91, "principal_refractive_indices": [1.913, 1.913, 1.913], "birefringence": 0.0, "reflectance_below_the_gap": 0.098, "electronic_polarisability_Å3_per_formula_unit": 14.6, "electronic_permittivity_tensor": [[3.66, 0, 0], [0, 3.66, 0], [0, 0, 3.66]], "born_charges_e": [{"site": "Sr", "mean": 2.55}, {"site": "Y", "mean": 4.1}, {"site": "As", "mean": 5.03}, {"site": "O", "mean": -2.37, "tensor": [[-3.42, 0, 0], [0, -1.85, 0], [0, 0, -1.85]]}]}, "ground_state": {"method": "r²SCAN", "program": "dft", "energy_above_hull_meV_per_atom": 67, "magnetic_order": "none"}, "notes_on_the_results": {"notes": ["The structure's stability wasn't tested in HSE06. In r²SCAN a vibration at Γ is imaginary, at 115i cm⁻¹."]}, "run_times": {"this_property": ["HSE06 single point (10 atoms, 3×3×3 k-mesh): 11 s on 16 vCPUs (Intel Xeon).", "HSE06 DFPT permittivity and Born charges with their ground state (10 atoms, 3×3×3 k-mesh, further k-points of its own for the field's response): 19 s on 16 vCPUs (Intel Xeon).", "Together these used 8.0 vCPU-minutes."]}}